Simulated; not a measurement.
{"formula": "Np3Se4", "space_group": "I-43d", "property": "orbital make-up of the electronic states", "method": {"name": "r²SCAN, with Löwdin's projections of the states", "program": "our DFT code", "known_error": "In our tests on 61 crystals, our DFT code and VASP agreed within 0.05 eV on a centre and 1 point on a share nine times in ten, but another choice of orbitals often changes a share by 10 to 60% of itself, and typically moves a centre by 0.1 eV, or by 0.3 for an early metal's d and 0.7 for a metal's p."}, "notes": ["Our DFT code projects the states on free atoms' orbitals, made orthogonal by Löwdin's method, and our own script averages over energy, so counts and shares are approximate.", "A shell's centre is the mean energy of the middle 80% of its filled states, over all its element's atoms, and its marks are the means around their 10% and 90% points. Its count includes its share of the bonds, so a formally empty shell has one too.", "Energies are from the Fermi level, and states are counted down to −12 eV, or −17 for Np 6d and Se 4p. A shell may have gaps between its marks, so its centre is a mean and needn't be a level. Weight in a distant band can pull a mark far out, and the centre too.", "In reality the 5f states of Np are much changed by spin–orbit coupling and by correlation, which are left out, so their figures are only a rough guide.", "Densities of states are of both spins, and are converged to about 5%, except beside narrow peaks and in dips. Those at the Fermi level are averaged over about 0.1 eV, so beside a steep edge they take in its tail.", "The rest of the states lies in shells that aren't named, such as most elements' outer s, or in no orbital, as between the atoms. Most metals' empty p shells aren't projected on, so their neighbours' counts and shares take in part of that weight.", "The d shell of Np is wide enough to take in part of the neighbours' states, so its weight in the filled states and at the Fermi level can be too high.", "These states are calculated without spin–orbit coupling, which would split Se 4p.", "The remaining notes are on the crystal's structure and ground state.", "A partly filled 5f shell has several states in r²SCAN, and a calculation can end in one that is up to 0.1 eV per atom above the lowest, with another gap and another ranking of the magnetic orders. In our tests, r²SCAN's volumes for metals with moments on uranium, plutonium or americium ran from 6% too small to 15% too large.", "The ground state's moments on neptunium are the spins alone, without the orbital moments that spin–orbit coupling brings. The real moments on neptunium, and their order, may be quite different, and in many such metals they vanish.", "DFT can miss strong correlation in the 5f bands of neptunium, so the real states at the Fermi level may be quite different.", "r²SCAN can give a metal moments that are too large, or that the real one lacks, and can choose the wrong order."], "caution": "The crystal's structure or ground state is in some doubt; see the notes after the results.", "values": {"filled_shells": {"Np 6d": {"electrons_per_atom": 2.0, "centre_eV": null, "lower_mark_eV": null, "upper_mark_eV": -1.5}, "Np 5f": {"electrons_per_atom": 4.3, "centre_eV": -1.46, "lower_mark_eV": -2.4, "upper_mark_eV": -1.0}, "Se 4p": {"electrons_per_atom": 4.4, "centre_eV": -4.36, "lower_mark_eV": -5.9, "upper_mark_eV": -3.0}}, "states_at_the_fermi_level_per_eV_per_atom": 0.45, "mean_states_per_eV_per_atom_in_ranges_from_the_fermi_level": {"−1.5 to 0 eV": 0.81, "−0.3 to 0 eV": 0.39, "0 to 0.3 eV": 0.69, "0 to 1.5 eV": 1.46}, "shares_at_the_fermi_level_percent": {"Np 5f": 58, "Np 6d": 33, "Se 4p": 5, "the rest": 4}, "states_at_the_fermi_level_per_eV_per_atom_of_its_element": {"Np 6d": 0.35, "Np 5f": 0.61, "Se 4p": 0.04}}, "structure": {"cell": {"a": 8.887}, "sites": [["Np", "12a", 0.375, 0, 0.25], ["Se", "16c", 0.0747, 0.0747, 0.0747]], "relaxed_in": "r²SCAN", "starting_structure": "a measured one from the Crystallography Open Database"}, "ground_state": {"method": "r²SCAN", "program": "our DFT code", "energy_above_hull_meV_per_atom": 16, "magnetic_order": "ferromagnetic", "kind_of_order_is_decided_in_this_method": false}, "notes_on_the_results": {"notes": ["Part of Np 6d lies far down, among the s bands, which pull its lower mark down to −13.4 eV, and can pull its centre too, which comes out at −5.16 eV, so neither is given as a value.", "Within 1.5 eV of the Fermi level the density of states, per eV and atom and averaged over about 0.1 eV, is highest (3.47) at −1.45 eV. It stays above half of that from −1.73 to −1.23 eV, which reaches beyond those 1.5 eV. Unaveraged, it is under 0.002, as in a gap or a very light band, from about −0.87 to −0.47 eV.", "The remaining notes are on the crystal's structure and ground state.", "The magnetic order is undecided, since an order that lay near or below parallel spins in rougher runs has no final run on this structure.", "Relaxing the crystal in its magnetic order failed or led to another order, so its structure is not its own minimum.", "A distortion to a lower symmetry shifts atoms by up to 0.06 Å, which is averaged out in the structure that is given."]}, "run_times": {"this_property": ["Our DFT code, r²SCAN single point with density of states, with its SCF unconverged (14 atoms, 6×6×6 k-mesh, 11×11×11 k-mesh for the density of states, spin-polarised): 9.3 min on 16 vCPUs (AMD EPYC).", "Our DFT code, r²SCAN single point with density of states (14 atoms, 6×6×6 k-mesh, 11×11×11 k-mesh for the density of states, spin-polarised): 19 min on 32 vCPUs (AMD EPYC).", "Together these used 12 vCPU-hours."]}}